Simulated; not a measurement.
{"formula": "Ca6GaSb2", "space_group": "P-62m", "property": "a calculation that gave no result", "of": {"calculation": "magnetocrystalline anisotropy", "settings": {"functional": "r2SCAN", "self-consistent": false}}, "method": {"name": "magnetocrystalline anisotropy, for the crystal as relaxed in r²SCAN+rVV10", "program": "dft"}, "caution": "The crystal's structure or ground state is in some doubt; see the notes after the results.", "structure": {"cell": {"a": 8.19, "c": 4.722}, "sites": [["Ca", "3f", 0.4077, 0, 0], ["Ca", "3g", 0.7527, 0, 0.5], ["Ga", "1a", 0, 0, 0], ["Sb", "2d", "1/3", "2/3", 0.5]], "relaxed_in": "r²SCAN+rVV10", "starting_structure": "a calculated one from the Alexandria database"}, "ground_state": {"method": "r²SCAN+rVV10", "program": "dft", "energy_above_hull_meV_per_atom": 22, "magnetic_order": "ferromagnetic", "kind_of_order_is_decided_in_this_method": false}, "notes_on_the_results": {"notes": ["The anisotropy is not settled, since the spins' response to spin–orbit coupling could not be solved.", "The remaining notes are on the crystal's structure and ground state.", "DFT often gives a metal weak moments that the real one lacks, so this one's may not be real."]}, "run_times": {"this_calculation": ["r²SCAN single point with force-theorem magnetic anisotropy, stopped by an error (9 atoms, 200 k-points, spin-polarised): 66 s on 16 vCPUs (AMD EPYC)."]}}